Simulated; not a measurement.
{"formula": "NaNd2OsO6", "space_group": "P2_1/c", "property": "phonon spectrum", "method": {"name": "harmonic phonons by finite displacements in r²SCAN", "program": "Our DFT code for the forces and phonopy 4.13 for the interpolation, with our own scripts for the force constants and sums", "known_error": "In our tests of r²SCAN on magnetic insulators, mostly with a U, the highest optical frequency at Γ, without any longitudinal shift, was typically 1% from the measured one and at worst 35% (17 crystals), and the entropy, which lacks the spins' part, up to 22% too low (4)."}, "notes": ["The force constants are from frozen waves at 8 distinct wavevectors, on a superlattice that is at least 11 Å across.", "The LO–TO splitting is from Born charges and ε∞ found by perturbation theory in our DFT code with PBEsol+U, on the crystal as relaxed in PBEsol+U, with a U of 2.5 eV on Os, so the longitudinal modes and the highest frequency are less sure than the rest.", "The sums over the modes are given whether or not the crystal survives to each temperature, and leave out anharmonicity, thermal expansion and the spins' part.", "The sums also lack the part of the 4f electrons that are held in the core.", "An instability between the calculated wavevectors could be missed, as could a weak one to a uniform strain.", "The Debye temperature is that of a Debye spectrum with the same mean frequency, and can lie far from the usual one, which rests on the sound waves.", "The dispersion's lines are in the reciprocal axes of the conventional cell, and run from Γ up to the wave that doubles the primitive cell. A point with * is interpolated, which is least sure for the lowest branches, and can make a real mode imaginary. At ζ = 0 the longitudinal modes have their shift for that direction.", "Wavevectors q are in the reciprocal axes of the conventional cell.", "Our tests of these vibrations against measurement had no crystal with a partly filled 4f shell in the core.", "The values leave out spin–orbit coupling.", "The remaining notes are on the crystal's structure and ground state.", "Nd is calculated as trivalent, with its 4f electrons held in the core, so their moment and levels are left out. Its PAW file is pslibrary's, regenerated with an added f projector that was set by agreement with VASP.", "With spin–orbit coupling a gap in r²SCAN is usually too narrow, so it needn't be nearer the real one than the gap without.", "The ground state's values with spin–orbit coupling are our DFT code's without it, plus the changes that VASP finds in r²SCAN, since our DFT code can't add it with our PAW files that hold 4f electrons in the core.", "The magnetic orders were compared without spin–orbit coupling, which is strong on Os, and can change which is lowest.", "r²SCAN can choose the wrong magnetic order, or give one to a crystal that really has none."], "caution": "The crystal's structure or ground state is in some doubt; see the notes after the results.", "values": {"has_imaginary_modes": false, "highest_frequency_cm-1": 708, "optical_frequencies_at_gamma_cm-1": [70, 97, 99, 100, 103, 122, 123, 127, 136, 138, 147, 148, 154, 162, 170, 216, 229, 230, 242, 248, 252, 263, 267, 273, 280, 285, 287, 291, 291, 307, 317, 329, 348, 362, 367, 376, 389, 393, 405, 427, 429, 433, 438, 484, 486, 534, 536, 554, 567, 568, 570, 588, 591, 613, 620, 699, 706], "frequencies_at_zone_boundary_cm-1": {"q = (0, 0, 1/2)": [53, 53, 61, 61, 80, 80, 106, 106, 113, 113, 136, 136, 147, 147, 157, 157, 178, 178, 213, 213, 233, 233, 242, 242, 266, 266, 272, 272, 291, 291, 304, 304, 327, 327, 329, 329, 370, 370, 381, 381, 418, 418, 430, 430, 442, 442, 484, 484, 538, 538, 565, 565, 578, 578, 594, 594, 650, 650, 703, 703], "q = (0, 1/2, 1/2)": [64, 64, 77, 77, 78, 78, 108, 108, 113, 113, 134, 134, 151, 151, 155, 155, 169, 169, 193, 193, 233, 233, 243, 243, 263, 263, 267, 267, 287, 287, 308, 308, 327, 327, 342, 342, 366, 366, 384, 384, 404, 404, 418, 418, 466, 466, 482, 482, 526, 526, 552, 552, 595, 595, 605, 605, 649, 649, 705, 705], "q = (0, 1/2, 0)": [67, 67, 77, 77, 98, 98, 109, 109, 118, 118, 119, 119, 134, 134, 157, 157, 165, 165, 198, 198, 230, 230, 250, 250, 262, 262, 276, 276, 285, 285, 295, 295, 336, 336, 342, 342, 367, 367, 378, 378, 409, 409, 417, 417, 468, 468, 474, 474, 544, 544, 562, 562, 589, 589, 603, 603, 645, 645, 704, 704], "q = (1/2, 0, 0)": [67, 74, 75, 85, 85, 87, 96, 98, 98, 101, 118, 133, 150, 151, 154, 162, 174, 176, 179, 187, 227, 232, 232, 247, 256, 270, 275, 287, 288, 293, 298, 308, 312, 317, 332, 352, 374, 375, 385, 388, 408, 414, 420, 424, 435, 465, 478, 501, 525, 537, 550, 557, 578, 593, 605, 611, 636, 653, 707, 708], "q = (1/2, 0, 1/2)": [68, 68, 79, 79, 85, 85, 99, 99, 105, 105, 135, 135, 140, 140, 154, 154, 169, 169, 187, 187, 236, 236, 243, 243, 256, 256, 278, 278, 289, 289, 305, 305, 321, 321, 341, 341, 377, 377, 387, 387, 403, 403, 425, 425, 451, 451, 478, 478, 537, 537, 577, 577, 583, 583, 601, 601, 642, 642, 706, 706], "q = (1/2, 1/2, 1/2)": [70, 70, 82, 82, 83, 83, 100, 100, 107, 107, 137, 137, 140, 140, 142, 142, 154, 154, 184, 184, 236, 236, 238, 238, 256, 256, 280, 280, 286, 286, 308, 308, 340, 340, 353, 353, 376, 376, 380, 380, 397, 397, 417, 417, 463, 463, 474, 474, 544, 544, 563, 563, 598, 598, 618, 618, 621, 621, 704, 704], "q = (1/2, 1/2, 0)": [71, 71, 79, 79, 87, 87, 94, 94, 111, 111, 118, 118, 146, 146, 151, 151, 161, 161, 182, 182, 231, 231, 239, 239, 257, 257, 268, 268, 294, 294, 326, 326, 328, 328, 347, 347, 377, 377, 381, 381, 394, 394, 420, 420, 462, 462, 472, 472, 544, 544, 568, 568, 597, 597, 614, 614, 622, 622, 706, 706]}, "dispersion_cm-1": {"(ζ, 0, 0)": {"ζ = 0": [0, 0, 0, 70, 97, 99, 100, 103, 122, 123, 127, 136, 139, 147, 148, 162, 170, 178, 216, 229, 230, 242, 248, 252, 267, 268, 273, 281, 285, 287, 291, 303, 317, 318, 329, 349, 362, 367, 376, 389, 405, 427, 429, 433, 438, 468, 484, 486, 536, 541, 557, 567, 568, 588, 591, 613, 620, 657, 699, 706], "ζ = 1/4*": [50, 57, 76, 78, 85, 85, 98, 101, 102, 116, 127, 139, 145, 146, 152, 159, 160, 173, 193, 208, 230, 237, 239, 253, 258, 265, 275, 280, 292, 293, 307, 310, 311, 319, 326, 350, 370, 375, 376, 389, 407, 411, 427, 430, 438, 471, 478, 485, 532, 541, 555, 575, 576, 588, 595, 596, 635, 657, 701, 707], "ζ = 1/2": [67, 74, 75, 85, 85, 87, 96, 98, 98, 101, 118, 133, 150, 151, 154, 162, 174, 176, 179, 187, 227, 232, 232, 247, 256, 270, 275, 287, 288, 293, 298, 308, 312, 317, 332, 352, 374, 375, 385, 388, 408, 414, 420, 424, 435, 465, 478, 501, 525, 537, 550, 557, 578, 593, 605, 611, 636, 653, 707, 708]}, "(0, ζ, 0)": {"ζ = 0": [0, 0, 0, 70, 97, 100, 100, 103, 122, 123, 127, 136, 138, 148, 150, 154, 162, 183, 216, 230, 234, 242, 248, 257, 263, 267, 273, 280, 285, 287, 291, 291, 307, 319, 347, 348, 367, 376, 376, 389, 393, 405, 427, 433, 437, 472, 484, 486, 534, 554, 566, 567, 570, 588, 591, 607, 620, 660, 699, 706], "ζ = 1/4*": [40, 43, 68, 72, 96, 96, 103, 109, 113, 119, 124, 135, 137, 147, 154, 154, 158, 173, 207, 211, 231, 239, 247, 252, 261, 269, 273, 278, 283, 289, 292, 294, 319, 330, 346, 346, 364, 374, 375, 386, 399, 409, 422, 422, 450, 472, 479, 484, 540, 554, 556, 568, 569, 592, 604, 607, 626, 656, 700, 706], "ζ = 1/2": [67, 67, 77, 77, 98, 98, 109, 109, 118, 118, 119, 119, 134, 134, 157, 157, 165, 165, 198, 198, 230, 230, 250, 250, 262, 262, 276, 276, 285, 285, 295, 295, 336, 336, 342, 342, 367, 367, 378, 378, 409, 409, 417, 417, 468, 468, 474, 474, 544, 544, 562, 562, 589, 589, 603, 603, 645, 645, 704, 704]}, "(0, 0, ζ)": {"ζ = 0": [0, 0, 0, 70, 97, 99, 100, 104, 122, 123, 127, 136, 146, 147, 149, 162, 170, 176, 216, 229, 230, 242, 248, 252, 264, 267, 273, 283, 285, 287, 291, 300, 317, 319, 329, 349, 362, 367, 384, 389, 405, 427, 429, 433, 438, 438, 484, 488, 536, 538, 563, 567, 568, 588, 591, 613, 620, 654, 699, 706], "ζ = 1/4*": [28, 32, 50, 68, 86, 89, 100, 109, 116, 120, 125, 145, 146, 149, 152, 157, 173, 179, 212, 223, 230, 239, 245, 246, 265, 265, 274, 280, 287, 287, 296, 306, 320, 323, 329, 341, 365, 371, 381, 387, 410, 424, 430, 431, 440, 441, 484, 487, 536, 538, 563, 567, 570, 587, 590, 601, 636, 654, 701, 705], "ζ = 1/2": [53, 53, 61, 61, 80, 80, 106, 106, 113, 113, 136, 136, 147, 147, 157, 157, 178, 178, 213, 213, 233, 233, 242, 242, 266, 266, 272, 272, 291, 291, 304, 304, 327, 327, 329, 329, 370, 370, 381, 381, 418, 418, 430, 430, 442, 442, 484, 484, 538, 538, 565, 565, 578, 578, 594, 594, 650, 650, 703, 703]}}, "density_of_states": {"bin_width_cm-1": 40, "percent_of_modes": [0, 6, 11, 10, 6, 5, 8, 8, 6, 7, 6, 5, 1, 5, 6, 4, 2, 3]}, "mean_frequency_cm-1": 322, "mean_frequency_by_element_cm-1": {"Na": 262, "Nd": 131, "Os": 192, "O": 417}, "debye_temperature_of_the_mean_frequency_K": 618, "widest_gap_cm-1": 36, "branch_groups": [{"branches": 36, "range_cm-1": [0, 353], "kinetic_energy_percent": {"O": 37, "Nd": 33, "Na": 16, "Os": 15}}, {"branches": 12, "range_cm-1": [362, 501], "kinetic_energy_percent": {"O": 94}}, {"branches": 10, "range_cm-1": [525, 663], "kinetic_energy_percent": {"O": 94}}, {"branches": 2, "range_cm-1": [699, 708], "kinetic_energy_percent": {"O": 99}}], "zero_point_energy_meV_per_atom": 59.9, "vibrational_free_energy_meV_per_atom": {"50 K": 60, "100 K": 58, "200 K": 47, "298 K": 28, "600 K": -66, "1000 K": -248}, "vibrational_entropy_J_per_K_mol_atoms": {"50 K": 1.8, "100 K": 6.0, "200 K": 14.6, "298 K": 21.9, "600 K": 37.2, "1000 K": 49.5}, "isochoric_heat_capacity_J_per_K_mol_atoms": {"50 K": 3.7, "100 K": 8.9, "200 K": 16.2, "298 K": 19.9, "600 K": 23.4, "1000 K": 24.4}, "isochoric_specific_heat_at_298_K_J_per_g_K": 0.333, "mean_on_site_force_constant_N_per_m": {"Na": 98, "Nd": 195, "Os": 642, "O": 188}, "rms_displacement_along_one_axis_at_298_K_Å": {"Na": 0.086, "Nd": 0.074, "Os": 0.058, "O": 0.086}, "rms_displacement_along_one_axis_at_0_K_Å": {"Na": 0.055, "Nd": 0.033, "Os": 0.026, "O": 0.057}, "rms_displacement_by_axis_at_298_K_Å": {"Na": {"a": 0.087, "b": 0.085, "c": 0.082}, "Nd": {"a": 0.077, "b": 0.068, "c": 0.077}, "Os": {"a": 0.059, "b": 0.057, "c": 0.059}, "O": {"a": 0.087, "b": 0.082, "c": 0.089}}}, "structure": {"cell": {"a": 5.52, "b": 5.935, "c": 9.6, "beta": 124.08}, "sites": [["Na", "2a", 0, 0, 0], ["Nd", "4e", 0.2259, 0.0716, 0.7471], ["Os", "2d", 0.5, 0, 0.5], ["O", "4e", 0.1564, 0.1742, 0.4486], ["O", "4e", 0.2678, 0.7189, 0.433], ["O", "4e", 0.3864, 0.0481, 0.2684]], "relaxed_in": "r²SCAN", "starting_structure": "a measured one from the Crystallography Open Database"}, "ground_state": {"method": "r²SCAN", "program": "our DFT code", "energy_above_hull_meV_per_atom": 0, "magnetic_order_without_4f_moments": "antiferromagnetic"}, "notes_on_the_results": {"notes": ["The optical frequencies at Γ are without the shift of the longitudinal modes, which takes none above the highest.", "The zone's boundary is listed only where a wave doubles the cell. The softest mode there has 50% of its kinetic energy on Nd, 32% on Os and 16% on O, and moves the atoms mostly along a.", "The forces are those of its calculated antiferromagnetic order at 0 K.", "The remaining notes are on the crystal's structure and ground state.", "The ground state's band edges weren't searched for again with spin–orbit coupling, so its gap with that may be too wide.", "Without a U, the gap in r²SCAN of a compound with moments on an open d shell can be several times too narrow."]}, "run_times": {"this_property": ["Our DFT code, r²SCAN single point, 146 runs (spin-polarised): from 21 s (20 atoms, 96 k-points) to 2.1 min (40 atoms, 48 k-points) on 16 vCPUs, summing to 2.4 h.", "Our DFT code, PBEsol+U single point (20 atoms, 36 k-points, spin-polarised): 33 s on 4 vCPUs (AMD EPYC).", "Our DFT code, PBEsol+U single point (20 atoms, 160 k-points, spin-polarised): 35 s on 16 vCPUs (AMD EPYC).", "Our DFT code, PBEsol+U relaxation (20 atoms, 36 k-points, spin-polarised, 7 steps): 49 s on 16 vCPUs (AMD EPYC).", "Our DFT code, PBEsol+U single point with band energies, 2 runs (20 atoms, 160 k-points, spin-polarised): 37 s (bands at 51 k-points) and 52 s (bands at 147 k-points) on 16 vCPUs (AMD EPYC).", "Our DFT code, PBEsol+U DFPT permittivity and Born charges with their ground state (20 atoms, 60 k-points, 144-point k-mesh for the field's response in a reduced basis, spin-polarised): 5.1 min on 16 vCPUs (AMD EPYC).", "phonopy, phonon spectrum and thermal properties from given force constants (20 atoms): 5 s on 4 vCPUs (AMD EPYC).", "phonopy, phonon density of states from given force constants (20 atoms): 3 s on 4 vCPUs (AMD EPYC).", "phonopy, phonon dispersion from given force constants (20 atoms): 2 s on 4 vCPUs (AMD EPYC).", "Together these used 41 vCPU-hours."]}}